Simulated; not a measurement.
{"formula": "W5Mo11", "space_group": "Pm", "property": "orbital make-up of the electronic states", "method": {"name": "r²SCAN, with Löwdin's projections of the states", "program": "our DFT code", "known_error": "In our tests on 61 crystals, our DFT code and VASP agreed within 0.05 eV on a centre and 1 point on a share nine times in ten, but another choice of orbitals often changes a share by 10 to 60% of itself, and typically moves a centre by 0.1 eV, or by 0.3 for an early metal's d and 0.7 for a metal's p."}, "notes": ["Our DFT code projects the states on free atoms' orbitals, made orthogonal by Löwdin's method, and our own script averages over energy, so counts and shares are approximate.", "A shell's centre is the mean energy of the middle 80% of its filled states, over all its element's atoms, and its marks are the means around their 10% and 90% points. Its count includes its share of the bonds, so a formally empty shell has one too.", "Energies are from the Fermi level, and states are counted down to −17 eV. A shell may have gaps between its marks, so its centre is a mean and needn't be a level. Weight in a distant band can pull a mark far out, and the centre too.", "Densities of states are of both spins, and are converged to about 5%, except beside narrow peaks and in dips. Those at the Fermi level are averaged over about 0.1 eV, so beside a steep edge they take in its tail.", "The rest of the states lies in shells that aren't named, such as most elements' outer s, or in no orbital, as between the atoms. Most metals' empty p shells aren't projected on, so their neighbours' counts and shares take in part of that weight.", "These states are calculated without spin–orbit coupling, which would split W 5d."], "values": {"filled_shells": {"W 5d": {"electrons_per_atom": 4.8, "centre_eV": -3.11, "lower_mark_eV": -5.1, "upper_mark_eV": -1.2}, "Mo 4d": {"electrons_per_atom": 5.2, "centre_eV": -3.03, "lower_mark_eV": -5.0, "upper_mark_eV": -1.2}}, "states_at_the_fermi_level_per_eV_per_atom": 0.52, "mean_states_per_eV_per_atom_in_ranges_from_the_fermi_level": {"−1.5 to 0 eV": 0.53, "−0.3 to 0 eV": 0.45, "0 to 0.3 eV": 0.51, "0 to 1.5 eV": 0.87}, "shares_at_the_fermi_level_percent": {"Mo 4d": 64, "W 5d": 24, "the rest": 12}, "states_at_the_fermi_level_per_eV_per_atom_of_its_element": {"W 5d": 0.4, "Mo 4d": 0.49}}, "structure": {"cell": {"a": 6.309, "b": 6.314, "c": 6.315, "beta": 90.01}, "sites": [["W", "1a", 0, 0, 0], ["W", "1a", 0.4991, 0, 0.9998], ["W", "1b", -0.0001, 0.5, 0.4991], ["W", "2c", 0.7493, 0.2502, 0.7493], ["Mo", "1a", 0.4992, 0, 0.4991], ["Mo", "1a", 0.9998, 0, 0.4993], ["Mo", "1b", 0.4992, 0.5, 0.4994], ["Mo", "1b", 0.4992, 0.5, 0.9999], ["Mo", "1b", 0.9998, 0.5, 0.9998], ["Mo", "2c", 0.2496, 0.2501, 0.2496], ["Mo", "2c", 0.2497, 0.2501, 0.7494], ["Mo", "2c", 0.7493, 0.2502, 0.2496]], "relaxed_in": "r²SCAN", "starting_structure": "a calculated one from the Alexandria database"}, "ground_state": {"method": "r²SCAN", "program": "our DFT code", "energy_above_hull_meV_per_atom": 5, "magnetic_order": "none"}, "notes_on_the_results": {"notes": ["Within 1.5 eV of the Fermi level the density of states, per eV and atom and averaged over about 0.1 eV, is highest (1.23) at +1.40 eV. Within 1.5 eV of the Fermi level it is lowest (0.38) at −0.65 eV."]}, "run_times": {"this_property": ["Our DFT code, r²SCAN single point with density of states (16 atoms, 6×6×6 k-mesh, 11×11×11 k-mesh for the density of states): 2.4 min on 16 vCPUs (AMD EPYC)."]}}